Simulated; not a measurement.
{"reaction": "RuCpEt(CO)2 + H2O → RuCp(OH)(CO)2 + C2H6", "what": "Exchange of Et in dicarbonyl(cyclopentadienyl)(ethyl)ruthenium with H2O, in the gas", "ligands": {"Cp": "cyclopentadienyl", "Et": "ethyl", "CO": "carbonyl", "OH": "hydroxo"}, "about": "Each species is calculated as one uncharged molecule in vacuum, in its lowest form found, whatever its form in a real solid, liquid or vapour. Molecules are chosen to fill series, and some have never been made.", "series": ["Exchange of Et in RuCpEt(CO)2 with a co-reactant, in the gas"], "method": {"program": "The DFT code, in Gaussian basis sets, with all electrons and scalar relativity (X2C).", "structures": "Shapes, conformers and spins were searched with the learned potential OrbMol-v2. The lowest few of each spin were then relaxed in PBE0-D3(BJ), which also gave the harmonic vibrations. That used x2c-TZVPPall on C and H, and the energies' basis on other atoms.", "energies": "Single points on those structures, each with a search for lower electronic states, in x2c-TZVPPall (quadruple zeta from K on) with added diffuse functions, and with no counterpoise correction. Open shells are unrestricted, and so is a singlet where that lowers it. Each species has the spin that is lowest in ωB97M-V, which is the main method. ωB97M(2) is a double hybrid. Its second-order term can fail badly for a partly filled d shell, above all in the first row.", "CCSD(T)": "On restricted Hartree–Fock orbitals, in x2c-TZVPPall, plus MP2's change on going to x2c-QZVPPall with added diffuse functions. Hf to Hg instead have cc-pwCVTZ-PP and cc-pwCVQZ-PP, with core potentials. The valence is correlated, with any shells just under it, and the rest is frozen. It isn't extrapolated to a complete basis.", "thermal_terms": "An ideal gas at 1 bar, of rigid rotors with PBE0-D3(BJ)'s unscaled harmonic vibrations. The entropy of modes under about 100 cm⁻¹ is damped by Grimme's formula. Only one conformer counts, so entropies and free energies of floppy molecules are rough. All the methods share these terms, and the spin–orbit shift.", "charges_and_bond_orders": "Intrinsic charges and spin populations come from the DFT code's own form of intrinsic atomic orbitals, and bond orders are Wiberg–Mayer indices in similar orbitals.", "spin_orbit_coupling": "Its shift is that of self-consistent two-component PBE0, in a triple-zeta basis with spin–orbit core potentials on heavy atoms. A light degenerate radical has its first-order lowering instead, and a free F, Cl or Br atom has its hydride's shift plus that lowering (an atom's from the DFT code's built-in PBE atom)."}, "check_against_measurements": "This reaction counts as unchecked, as the check had too few cases like it. On 30 measured exchange enthalpies (nearly all the mean, per ligand, of replacing all of a centre's halides, methyls or hydrides with HF or water), ωB97M-V is off by a mean of 5 kJ/mol (11%), and passes the marks that were set beforehand.", "check_of_the_search": "Of 139 random reactions that were searched again, with 2.5 times the effort and other random starts, 0 of 263 species and 2 of 32 saddles came out over 4 kJ/mol lower. The largest fall in a barrier was 41 kJ/mol (13%). The reaction enthalpies moved by a mean of 0.1 kJ/mol (0.04%). That leaves out 1 whose repeat hadn't ended.", "products_less_reactants": {"enthalpy_at_298_K_kJ_per_mol": {"ωB97M-V": 23.6, "PBE0-D3(BJ)": 27.3, "r²SCAN-D4": 14.1, "ωB97M(2)": 26.6, "CCSD(T)": 32.8}, "agreement": "The 5 values agree on its sign. They span 19 kJ/mol, or 79% of ωB97M-V's.", "its_parts_kJ_per_mol": {"ωB97M-V electronic energy": 23.6, "spin–orbit shift": -0.1, "PBE0-D3(BJ) zero-point energy": 1.9, "heating to 298 K": -1.7}, "PBE0-D3(BJ)_entropy_at_298_K_J_per_mol_K": 10, "ωB97M-V_Gibbs_energy_at_1_bar_kJ_per_mol": {"298 K": 21, "500 K": 18, "700 K": 16}, "D3(BJ)_dispersion's_part_of_PBE0's_value_kJ_per_mol": 10.5}, "barrier": {"path": "One step, in the reactant's spin, in which one molecule of the co-reactant binds to the centre, and passes a hydrogen to the leaving ligand's donor atom. No other mechanism was searched, and one may be faster. Any complex of the two reactants isn't calculated here. Where a Lewis acid meets a base such as NH3 or H2O, the barrier from their complex can be higher by 100 kJ/mol or more.", "search": "It's the lowest found in 24 tries with the learned potential OrbMol-v2, refined in PBE0-D3(BJ). Only the potential's own saddle, which lies close by, was followed downhill to both sides.", "check_against_measurements": "This kind of step is unchecked, as the check had no such case. A check on 9 measured activation energies (of β-hydride elimination from alkyls of B, Al and Ga, and of the decay of SiH4, Si2H6 and GeH4) missed its marks, as only 5 gave a saddle in PBE0. With ωB97M-V added for such saddles, 9 of the same cases give one, and ωB97M-V is off by a mean of 10 kJ/mol (6.3%), and most on Si2H6, whose saddle lies under its products. Its changes between like molecules are 83% off, and too few are clear for a verdict.", "from_the_separate_reactants_to_the_saddle_without_tunnelling": {"enthalpy_at_298_K_kJ_per_mol": {"ωB97M-V": 219.0, "PBE0-D3(BJ)": 205.1, "r²SCAN-D4": 184.8, "ωB97M(2)": 221.3, "CCSD(T)": 222.0}, "agreement": "The 5 values agree on its sign. They span 37 kJ/mol, or 17% of ωB97M-V's.", "its_parts_kJ_per_mol": {"ωB97M-V electronic energy": 229.2, "spin–orbit shift": -0.2, "PBE0-D3(BJ) zero-point energy": -6.1, "heating to 298 K": -3.9}, "PBE0-D3(BJ)_entropy_at_298_K_J_per_mol_K": -148, "ωB97M-V_Gibbs_energy_at_1_bar_kJ_per_mol": {"298 K": 263, "500 K": 294, "700 K": 324}, "D3(BJ)_dispersion's_part_of_PBE0's_value_kJ_per_mol": -9.9}, "saddle_in_PBE0-D3(BJ)": {"imaginary_wavenumber_cm⁻¹": 924, "breaking": [{"bond": "O–H", "length_Å": 1.404, "order": 0.28}, {"bond": "Ru–C", "length_Å": 2.359, "order": 0.3}], "forming": [{"bond": "C–H", "length_Å": 1.281, "order": 0.52}, {"bond": "Ru–O", "length_Å": 2.122, "order": 0.35}], "moving_hydrogen's_intrinsic_charge_e": 0.26, "centre's_intrinsic_charge_e": 0.77, "atoms_Å": "Ru 0.000 0.000 0.000; C 1.343 1.993 0.773; C 2.041 0.869 0.307; C 1.915 -0.147 1.302; C 1.426 0.501 2.499; C 1.080 1.783 2.182; H 1.252 2.932 0.248; H 2.632 0.814 -0.594; H 2.424 -1.099 1.280; H 1.269 0.011 3.448; H 0.626 2.507 2.843; C -1.855 2.319 -1.293; C -1.979 0.841 -0.972; H -2.618 2.637 -2.008; H -0.881 2.555 -1.723; H -1.971 2.927 -0.393; H -1.792 0.209 -1.838; H -3.006 0.582 -0.680; C 0.765 -0.314 -1.654; O 1.185 -0.507 -2.700; C -0.596 -1.754 0.057; O -0.897 -2.850 0.130; O -1.354 0.361 1.594; H -1.714 0.635 0.264; H -1.005 1.089 2.115"}}, "rates": {"method": "Transition-state theory for this one path, with no tunnelling or recrossing, for a free precursor molecule in 100 Pa of the co-reactant. It's capped where the step or its reverse would outrun the collisions of hard spheres 5 Å across. Where the two bind by over about 90 kJ/mol, most of the precursor can be held as their complex, and reacts more slowly than this. It's the forward rate alone, in the high-pressure limit, so a small molecule at a reactor's pressure can be far slower, and a surface far faster. The rates aren't checked against measurements, and an error of 10 kJ/mol changes one 8-fold at 300 °C. The methods share their entropies, whose error can be tenfold too, and isn't in the spread.", "200 °C": {"log10_of_the_rate_per_s": {"ωB97M-V": -22.0, "PBE0-D3(BJ)": -20.5, "r²SCAN-D4": -18.2, "ωB97M(2)": -22.3, "CCSD(T)": -22.3}, "spread_across_methods_in_powers_of_ten": 4.1, "in_ωB97M-V": {"set_by": "the saddle", "ΔH_kJ_per_mol": 220, "log10_of_the_prefactor_of_exp(−ΔH/RT)_per_s": 2.2}}, "300 °C": {"log10_of_the_rate_per_s": {"ωB97M-V": -17.7, "PBE0-D3(BJ)": -16.5, "r²SCAN-D4": -14.6, "ωB97M(2)": -18.0, "CCSD(T)": -18.0}, "spread_across_methods_in_powers_of_ten": 3.4, "in_ωB97M-V": {"set_by": "the saddle", "ΔH_kJ_per_mol": 220, "log10_of_the_prefactor_of_exp(−ΔH/RT)_per_s": 2.3}}, "400 °C": {"log10_of_the_rate_per_s": {"ωB97M-V": -14.7, "PBE0-D3(BJ)": -13.6, "r²SCAN-D4": -12.1, "ωB97M(2)": -14.9, "CCSD(T)": -14.9}, "spread_across_methods_in_powers_of_ten": 2.9, "in_ωB97M-V": {"set_by": "the saddle", "ΔH_kJ_per_mol": 221, "log10_of_the_prefactor_of_exp(−ΔH/RT)_per_s": 2.5}}}, "species": [{"species": "RuCpEt(CO)2", "name": "dicarbonyl(cyclopentadienyl)(ethyl)ruthenium", "formula": "C9H10O2Ru", "spin": "singlet", "spins_tried": ["singlet", "triplet", "quintet"], "starts_relaxed": {"by the learned potential": 46, "by DFT, until clearly higher": 8}, "in_PBE0-D3(BJ)": {"bonds_to_the_centre": [{"ligand": "Cp", "count": 1, "binds": "by 5 of its 5 possible donor atoms", "distances_Å": {"Ru–C": [2.265, 2.267, 2.27, 2.273, 2.274]}, "sum_of_those_bonds'_orders": 1.09, "ligand's_intrinsic_charge_e": -0.31}, {"ligand": "Et", "count": 1, "distances_Å": {"Ru–C": 2.145}, "bond_order": 0.7, "relaxed_force_constant_N_per_m": 186, "ligand's_intrinsic_charge_e": -0.2}, {"ligand": "CO", "count": 2, "distances_Å": {"Ru–C": 1.85}, "bond_order": 1.09, "relaxed_force_constant_N_per_m": 352, "ligand's_intrinsic_charge_e": -0.07}], "angles_degrees": {"C–Ru–C": [87, 90], "C–Ru–Cp": [120, 130]}, "centre's_charge_e": {"intrinsic": 0.64, "Bader": 0.78}, "dipole_moment_D": 3.17, "highest_filled_level_eV": -6.56, "orbital_gap_eV": 5.87, "zero_point_energy_kJ_per_mol": 440.9, "entropy_at_298_K_J_per_mol_K": 464, "strongest_harmonic_infrared_bands_[cm⁻¹,km/mol]": [[601, 57], [824, 68], [2063, 937], [2117, 788], [3019, 50]], "atoms_Å": "Ru 0.000 0.000 0.000; C 1.289 1.782 0.540; C 2.094 0.604 0.635; C 1.554 -0.217 1.645; C 0.407 0.445 2.186; C 0.264 1.679 1.510; H 1.455 2.615 -0.124; H 2.965 0.384 0.038; H 1.936 -1.176 1.956; H -0.217 0.083 2.987; H -0.519 2.401 1.679; C -1.895 2.151 -1.152; C -1.936 0.813 -0.439; H -2.905 2.552 -1.292; H -1.441 2.069 -2.142; H -1.324 2.900 -0.599; H -2.527 0.107 -1.023; H -2.433 0.908 0.530; C 0.215 -0.192 -1.828; O 0.358 -0.303 -2.958; C -0.833 -1.652 0.067; O -1.346 -2.674 0.124"}}, {"species": "H2O", "name": "water", "formula": "H2O", "smiles": "O", "spin": "singlet"}, {"species": "RuCp(OH)(CO)2", "name": "dicarbonyl(cyclopentadienyl)(hydroxo)ruthenium", "formula": "C7H6O3Ru", "spin": "singlet", "spins_tried": ["singlet", "triplet", "quintet"], "starts_relaxed": {"by the learned potential": 46, "by DFT, until clearly higher": 8}, "in_PBE0-D3(BJ)": {"bonds_to_the_centre": [{"ligand": "Cp", "count": 1, "binds": "by 5 of its 5 possible donor atoms", "distances_Å": {"Ru–C": [2.227, 2.227, 2.263, 2.264, 2.278]}, "sum_of_those_bonds'_orders": 1.24, "ligand's_intrinsic_charge_e": -0.22}, {"ligand": "OH", "count": 1, "distances_Å": {"Ru–O": 2.031}, "bond_order": 0.59, "relaxed_force_constant_N_per_m": 236, "ligand's_intrinsic_charge_e": -0.5}, {"ligand": "CO", "count": 2, "distances_Å": {"Ru–C": 1.859}, "bond_order": 1.08, "relaxed_force_constant_N_per_m": 318, "ligand's_intrinsic_charge_e": -0.04}], "angles_degrees": {"C–Ru–C": [91], "C–Ru–Cp": [127], "C–Ru–O": [93], "Cp–Ru–O": [117]}, "centre's_charge_e": {"intrinsic": 0.8, "Bader": 0.99}, "dipole_moment_D": 3.49, "highest_filled_level_eV": -5.99, "orbital_gap_eV": 4.88, "zero_point_energy_kJ_per_mol": 303.3, "entropy_at_298_K_J_per_mol_K": 435, "strongest_harmonic_infrared_bands_[cm⁻¹,km/mol]": [[120, 48], [533, 66], [824, 63], [2079, 968], [2132, 761]], "atoms_Å": "Ru 0.000 0.000 0.000; C -1.841 -0.600 1.200; C -2.263 0.051 0.021; C -1.801 -0.730 -1.089; C -1.102 -1.847 -0.577; C -1.126 -1.768 0.854; H -1.953 -0.212 2.201; H -2.835 0.963 -0.033; H -1.974 -0.516 -2.132; H -0.651 -2.633 -1.161; H -0.688 -2.474 1.541; O 0.504 1.068 1.651; H 1.331 1.535 1.535; C 0.401 1.393 -1.163; O 0.606 2.228 -1.915; C 1.710 -0.699 -0.207; O 2.736 -1.177 -0.361"}}, {"species": "C2H6", "name": "ethane", "formula": "C2H6", "smiles": "CC", "spin": "singlet"}], "run_times": ["search over shapes, conformers and spins, with the learned potential OrbMol-v2, 4 runs (3 to 22 atoms): 12 to 196 s each on 4 vCPUs (AMD EPYC, Intel Xeon).", "PBE0-D3(BJ) relaxations and vibrations, in the DFT code (22 atoms): 647 s on 16 vCPUs (AMD EPYC).", "single points in four functionals, with PBE0's charges and bond orders, in the DFT code, 2 runs (22 to 25 atoms): 121 to 160 s each on 16 vCPUs (AMD EPYC).", "PBE0-D3(BJ) relaxations and vibrations, in the DFT code, 2 runs (3 to 8 atoms): 7 to 12 s each on 4 vCPUs (AMD EPYC).", "single points in four functionals, with PBE0's charges and bond orders, in the DFT code, 2 runs (3 to 8 atoms): 13 to 19 s each on 4 vCPUs (AMD EPYC).", "PBE0-D3(BJ) relaxations and vibrations, in the DFT code (17 atoms): 831 s on 8 vCPUs (AMD EPYC).", "single points in four functionals, with PBE0's charges and bond orders, in the DFT code (17 atoms): 164 s on 8 vCPUs (AMD EPYC).", "PBE0 single points without and with spin–orbit coupling, in the DFT code, 3 runs (17 to 25 atoms): 17 to 23 s each on 8 vCPUs (AMD EPYC).", "CCSD(T) in a triple-zeta basis, and MP2 in a quadruple-zeta one, in the DFT code (22 atoms): 37 s on one H200.", "PBE0 single points without and with spin–orbit coupling, in the DFT code, 2 runs (3 to 8 atoms): 3 to 5 s each on 4 vCPUs (AMD EPYC).", "CCSD(T) in a triple-zeta basis, and MP2 in a quadruple-zeta one, in the DFT code, 2 runs (3 to 8 atoms): 3 to 8 s each on 4 vCPUs (AMD EPYC).", "CCSD(T) in a triple-zeta basis, and MP2 in a quadruple-zeta one, in the DFT code (17 atoms): 501 s on 32 vCPUs (AMD EPYC).", "search for the saddle point, with the learned potential OrbMol-v2 (25 atoms): 393 s on 4 vCPUs (Intel Xeon).", "PBE0-D3(BJ) saddle search and vibrations, in the DFT code (25 atoms): 195 s on 16 vCPUs (AMD EPYC).", "CCSD(T) in a triple-zeta basis, and MP2 in a quadruple-zeta one, in the DFT code (25 atoms): 61 s on one H100."]}